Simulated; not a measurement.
{"formula": "Ag7MnF12", "space_group": "P-1", "property": "Bader charges", "method": {"name": "r²SCAN+U (U = 1.7 eV on Mn), with Bader's analysis of the density", "program": "our DFT code", "known_error": "In our tests on over 100 crystals, our DFT code's and VASP's mean charges of an element differed by 0.01 e in the median, and by about 0.3 e at most, in perchlorates, where our DFT code's match a calculation with all the electrons."}, "notes": ["Sites are numbered by element in the order of the structure's list, and are given only where an element's atoms differ by 0.05 e or more.", "A Bader charge is not an oxidation state: in a salt it's usually smaller, and in an alloy it also counts how the atoms share the space.", "Our own script averages the atoms' charges, and gives any maximum of the density on a bond between two like atoms of a non-metal or metalloid to those atoms.", "Electrons between the atoms, as in an electride, count as an atom's unless the density has a maximum there.", "The remaining notes are on the crystal's structure and ground state.", "r²SCAN+U can choose the wrong magnetic order, or give one to a crystal that really has none."], "caution": "The crystal's structure or ground state is in some doubt; see the notes after the results.", "structure": {"cell": {"a": 5.823, "b": 7.128, "c": 8.359, "alpha": 111.8, "beta": 99.31, "gamma": 113.72}, "sites": [["Ag", "1a", 0, 0, 0], ["Ag", "2i", 0.2206, 0.5144, 0.3829], ["Ag", "2i", 0.373, 0.578, 0.8911], ["Ag", "2i", 0.546, 0.0366, 0.7711], ["Mn", "1b", 0, 0, 0.5], ["F", "2i", 0.2068, 0.8211, 0.8748], ["F", "2i", 0.0126, 0.2705, 0.5218], ["F", "2i", 0.1021, 0.1255, 0.7507], ["F", "2i", 0.3504, 1.1138, 0.5219], ["F", "2i", 0.5402, 0.681, 0.7043], ["F", "2i", 0.2754, 0.5492, 0.1205]], "relaxed_in": "r²SCAN+U (U = 1.7 eV on Mn)", "starting_structure": "a calculated one from the Alexandria database"}, "values": {"mean_charges_e": {"Ag": 0.86, "Mn": 2.23, "F": -0.69}, "charges_of_unlike_sites_e": {"Ag1": 0.82, "Ag2": 0.9, "Ag3": 0.91, "Ag4": 0.8}, "mean_basin_volumes_Å3": {"Ag": 17.4, "Mn": 6.3, "F": 12.2}}, "ground_state": {"method": "r²SCAN+U", "program": "our DFT code", "energy_above_hull_meV_per_atom": 25, "magnetic_order": "ferromagnetic"}, "notes_on_the_results": {"notes": ["The remaining notes are on the crystal's structure and ground state.", "The crystal's relaxation moved far from the starting structure.", "Another structure of this formula, one from Alexandria in space group P-1 too but with its atoms arranged differently, lies 6 meV per atom below the crystal.", "The ground state's Fermi level lies about 0.2 eV below a gap of about 0.6 eV, with 1 hole between them for every 20 atoms.", "The crystal comes out as a metal with its U, which suits insulators: a U favours moments, and an order of charges or orbitals that would open a gap can be missed."]}, "run_times": {"this_property": ["Our DFT code, r²SCAN+U single point with Bader charges (20 atoms, 336 k-points, spin-polarised): 2.8 min on 16 vCPUs (AMD EPYC)."]}}